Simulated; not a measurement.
{"material": "Ir(111) on BeAl₂O₄(101) (olivine structure)", "family": "metal films on oxides and halides", "design": {"metal": "Ir(111)", "substrate": "BeAl2O4(101)"}, "interface": "Ir(111) on BeAl₂O₄(101) (olivine structure)", "metal_structure": "fcc", "model": "A clean film on a clean face, at 0 K. It is strained to a common cell with at least six of its atoms to a layer, and never to a smaller one or a multiple of that, even where the two lattices match, so it usually meets the face at many different sites. The work of adhesion is the work to part them, or twice the metal's surface energy if that is less. The contact angle follows from it by the Young–Dupré equation.", "method": "r²SCAN+rVV10 with PAW at 450 eV, in the DFT code. The learned potential PET-MAD searched for the face's reconstruction and the film's placing, and DFT relaxed the lowest that it found, with the ceramic's lower half held and the film's outer layers rigid. There is no dipole correction. Each material's crystal and surface energy, and an insulator's band edges, were calculated once beforehand, and aren't among this design's timed runs.", "check_against_measurements": {"summary": "The work of adhesion was compared with published wetting, mostly read at second hand (Harding 1970, Ogino 1973, Li 1992, Gladkikh 2015, and others). Nearly all is of liquid drops, whose works were divided by 0.78, the median ratio of the liquids' measured tensions to the calculated surface energies. On 46 pairs, changes were 0.73 J/m² off, against 0.84 for predicting none, but changes of substrate alone were no better than predicting none, and Fe, Co and Ni on silica came out about 1 J/m² too low. So the least change is supported only for a change of metal. A single contact angle, fitted to all pairs, does better, at 0.60. Pairs that reacted in the laboratory were left out, though some are allowed here, such as Ti on MgO. The angle was not scored, and the height and the barrier are unchecked. Three pairs that were found later, on Y₂O₃ and BaTiO₃, were missed by 0.4 to 0.6 J/m², and leave those figures nearly as they are. Only 16 of the listed crystals were compared, so the rest are unchecked, as are films of Sb, Bi and compounds.", "properties": {"work of adhesion": {"bar": "missed, with an error in a change of 0.73 J/m² where at most 0.45 was allowed, and 73% of signs right where 80% were needed", "least_change_taken_as_resolved": "0.8 J/m²"}}, "failed": {"a work of adhesion's change between two substrates": "an error in a change of 0.68 J/m², against a bar of 0.45 and 0.60 for predicting no change"}}, "work_of_adhesion_J_per_m2": 1.25, "work_to_part_J_per_m2": 1.25, "work_to_part_before_sides_relax_J_per_m2": 1.98, "work_to_part_by_PET_MAD_J_per_m2": 0.7, "given_back_as_sides_relax_J_per_m2": {"film": 0.09, "ceramic": 0.64}, "contact_angle_degrees": 125, "metal_surface_energy_J_per_m2": 2.91, "ceramic_surface_energy_mean_of_both_faces_J_per_m2": 2.5, "first_layer_above_highest_ceramic_atom_angstrom": 1.75, "first_layer_to_nearest_ceramic_atom": {"Ir–Be": {"least_angstrom": 2.25, "mean_angstrom": 3.18, "film_atoms": 18, "film_atoms_near_the_least": 6, "near_means_within_angstrom": 0.35}, "Ir–O": {"least_angstrom": 2.13, "mean_angstrom": 2.73, "film_atoms": 18, "film_atoms_near_the_least": 6, "near_means_within_angstrom": 0.35}, "Ir–Al": {"least_angstrom": 2.71, "mean_angstrom": 3.35, "film_atoms": 18, "film_atoms_near_the_least": 4, "near_means_within_angstrom": 0.35}}, "in_the_top_angstrom_of_a_cell_of_the_bare_face": "2 Be and 4 O", "area_angstrom2": 113.3, "film_principal_strains": [0.03, -0.0396], "angle_as_laid_between_film_shortest_in_plane_bond_and_face_shortest_repeat_degrees": 0.0, "k_mesh": [5, 2, 1], "electron_barrier_with_HSE06_edges_eV": 5.03, "ceramic_HSE06_gap_on_its_mesh_eV": 8.39, "barrier_range_over_the_middle_atoms_eV": 0.69, "barrier_definition": "The bulk's HSE06 conduction edge, lined up on the electrostatic potential at the slab's middle atoms, less the slab's r²SCAN+rVV10 Fermi level. The range is the span of those atoms' line-ups. That span is between single sites of a thin, relaxed slab, and isn't the mean's error. In 173 test designs the innermost atoms alone moved the mean by at most about 0.25 eV.", "bulk_HSE06_and_r2SCAN_edges_seconds_on_16_CPUs": 66, "crystals": ["BeAl₂O₄ is indexed in Pnma, with a = 9.386 Å, b = 5.464 Å, c = 4.415 Å, as DFT relaxed it. It started from the Crystallography Open Database's entry 9005861, which PET-MAD relaxed first."], "structure_relaxed_by_PET_MAD": {"cell_angstrom": [[0.0, 5.464, 0.0], [-20.745, 0.0, 0.0], [0.0, 0.0, 31.308]], "elements": ["Be", "Be", "O", "O", "O", "O", "Be", "Be", "O", "O", "O", "O", "Al", "Al", "Al", "Al", "O", "O", "O", "O", "O", "O", "O", "O", "Al", "Al", "Al", "Al", "Al", "Al", "Al", "Al", "O", "O", "O", "O", "O", "O", "O", "O", "Al", "Al", "Al", "Al", "O", "O", "O", "O", "Be", "Be", "O", "O", "O", "O", "Be", "Be", "Be", "Be", "O", "O", "O", "O", "Be", "Be", "O", "O", "O", "O", "Al", "Al", "Al", "Al", "O", "O", "O", "O", "O", "O", "O", "O", "Al", "Al", "Al", "Al", "Al", "Al", "Al", "Al", "O", "O", "O", "O", "O", "O", "O", "O", "Al", "Al", "Al", "Al", "O", "O", "O", "O", "Be", "Be", "O", "O", "O", "O", "Be", "Be", "Be", "Be", "O", "O", "O", "O", "Be", "Be", "O", "O", "O", "O", "Al", "Al", "Al", "Al", "O", "O", "O", "O", "O", "O", "O", "O", "Al", "Al", "Al", "Al", "Al", "Al", "Al", "Al", "O", "O", "O", "O", "O", "O", "O", "O", "Al", "Al", "Al", "Al", "O", "O", "O", "O", "Be", "Be", "O", "O", "O", "O", "Be", "Be", "Ir", "Ir", "Ir", "Ir", "Ir", "Ir", "Ir", "Ir", "Ir", "Ir", "Ir", "Ir", "Ir", "Ir", "Ir", "Ir", "Ir", "Ir", "Ir", "Ir", "Ir", "Ir", "Ir", "Ir", "Ir", "Ir", "Ir", "Ir", "Ir", "Ir", "Ir", "Ir", "Ir", "Ir", "Ir", "Ir", "Ir", "Ir", "Ir", "Ir", "Ir", "Ir", "Ir", "Ir", "Ir", "Ir", "Ir", "Ir", "Ir", "Ir", "Ir", "Ir", "Ir", "Ir", "Ir", "Ir", "Ir", "Ir", "Ir", "Ir", "Ir", "Ir", "Ir", "Ir", "Ir", "Ir", "Ir", "Ir", "Ir", "Ir", "Ir", "Ir"], "positions_angstrom": [[-4.685, 1.367, 5.5], [-15.057, 1.367, 5.5], [-4.823, 5.427, 5.797], [-15.195, 5.427, 5.797], [-4.823, 2.772, 5.797], [-15.195, 2.772, 5.797], [-7.535, 1.367, 6.229], [-17.907, 1.367, 6.229], [-9.052, 1.366, 6.188], [-19.424, 1.366, 6.188], [-9.594, 4.098, 6.244], [-19.966, 4.098, 6.244], [-0.918, 4.098, 6.787], [-11.29, 4.098, 6.787], [-5.936, 4.099, 6.508], [-16.309, 4.099, 6.508], [-2.63, 4.099, 6.742], [-13.003, 4.099, 6.742], [-2.621, 1.367, 6.972], [-12.994, 1.367, 6.972], [-7.116, 0.022, 6.949], [-17.489, 0.022, 6.949], [-7.116, 2.711, 6.95], [-17.488, 2.711, 6.95], [-9.011, 5.452, 7.374], [-19.384, 5.452, 7.374], [-9.011, 2.744, 7.374], [-19.384, 2.744, 7.374], [-3.685, 5.45, 7.411], [-14.057, 5.45, 7.411], [-3.685, 2.748, 7.412], [-14.057, 2.748, 7.412], [-0.466, 5.404, 7.964], [-10.838, 5.404, 7.964], [-0.466, 2.792, 7.964], [-10.838, 2.792, 7.964], [-4.872, 4.099, 7.986], [-15.244, 4.099, 7.986], [-4.85, 1.367, 8.235], [-15.222, 1.367, 8.235], [-1.513, 1.366, 8.574], [-11.885, 1.366, 8.574], [-6.643, 1.367, 8.639], [-17.016, 1.367, 8.639], [-8.539, 1.366, 8.664], [-18.912, 1.366, 8.664], [-8.842, 4.098, 8.751], [-19.215, 4.098, 8.751], [-0.083, 4.098, 8.95], [-10.455, 4.098, 8.95], [-2.877, 0.082, 9.176], [-13.25, 0.082, 9.176], [-2.877, 2.651, 9.176], [-13.249, 2.651, 9.176], [-5.576, 4.098, 9.389], [-15.948, 4.098, 9.389], [-3.826, 1.367, 9.554], [-14.198, 1.367, 9.554], [-6.537, 5.368, 9.787], [-16.91, 5.368, 9.787], [-6.537, 2.829, 9.787], [-16.91, 2.829, 9.787], [-9.226, 1.366, 10.092], [-19.598, 1.366, 10.092], [-0.539, 1.366, 10.186], [-10.911, 1.366, 10.186], [-0.815, 4.098, 10.292], [-11.187, 4.098, 10.292], [-2.761, 4.098, 10.375], [-13.133, 4.098, 10.375], [-7.964, 4.098, 10.407], [-18.336, 4.098, 10.407], [-4.586, 4.098, 10.731], [-14.959, 4.098, 10.731], [-4.471, 1.366, 10.99], [-14.843, 1.366, 10.99], [-8.955, 0.085, 11.11], [-19.328, 0.085, 11.11], [-8.955, 2.647, 11.11], [-19.328, 2.647, 11.11], [-0.453, 0.0, 11.482], [-10.825, 0.0, 11.482], [-0.453, 2.732, 11.482], [-10.825, 2.732, 11.482], [-5.639, 0.0, 11.482], [-16.011, 0.0, 11.482], [-5.639, 2.732, 11.482], [-16.011, 2.732, 11.482], [-2.32, 5.367, 11.895], [-12.699, 5.377, 11.854], [-2.317, 2.809, 11.896], [-12.698, 2.821, 11.855], [-6.794, 4.103, 11.971], [-17.188, 4.095, 11.961], [-6.685, 1.373, 12.237], [-17.081, 1.362, 12.241], [-3.318, 1.358, 12.589], [-13.675, 1.365, 12.539], [-8.522, 1.388, 12.588], [-18.904, 1.351, 12.594], [-0.086, 1.357, 12.722], [-10.465, 1.372, 12.678], [-0.367, 4.088, 12.817], [-10.744, 4.103, 12.784], [-2.051, 4.084, 12.897], [-12.416, 4.099, 12.849], [-4.723, 0.104, 13.192], [-15.107, 0.084, 13.15], [-4.724, 2.65, 13.188], [-15.106, 2.633, 13.15], [-7.474, 4.126, 13.398], [-17.838, 4.081, 13.387], [-5.702, 1.386, 13.59], [-16.03, 1.356, 13.547], [-8.417, 5.413, 13.764], [-18.806, 5.339, 13.814], [-8.418, 2.845, 13.771], [-18.809, 2.814, 13.819], [-0.736, 1.331, 14.148], [-11.16, 1.373, 14.05], [-2.386, 1.325, 14.264], [-12.798, 1.364, 14.171], [-2.688, 4.063, 14.355], [-13.089, 4.095, 14.26], [-4.648, 4.111, 14.385], [-14.984, 4.088, 14.331], [-9.807, 4.112, 14.413], [-20.188, 4.067, 14.425], [-6.457, 4.145, 14.728], [-16.797, 4.075, 14.662], [-6.408, 1.418, 14.983], [-16.722, 1.342, 14.939], [-0.412, 0.025, 15.186], [-10.828, 0.087, 15.051], [-0.425, 2.628, 15.189], [-10.838, 2.67, 15.048], [-2.301, -0.059, 15.603], [-12.669, -0.003, 15.518], [-2.326, 2.662, 15.6], [-12.681, 2.725, 15.517], [-7.662, 0.068, 15.508], [-17.898, 0.015, 15.466], [-7.639, 2.787, 15.533], [-17.905, 2.654, 15.47], [-4.196, 5.375, 15.962], [-14.524, 5.404, 15.887], [-4.185, 2.772, 15.957], [-14.534, 2.777, 15.89], [-8.732, 4.154, 15.946], [-18.779, 4.066, 16.179], [-8.682, 1.429, 16.174], [-18.959, 1.328, 16.151], [-5.303, 1.403, 16.476], [-15.586, 1.345, 16.432], [-20.691, 1.342, 16.519], [-10.405, 1.388, 16.324], [-1.86, 1.267, 16.812], [-12.194, 1.36, 16.681], [-2.247, 4.004, 16.866], [-12.608, 4.089, 16.733], [-3.842, 4.069, 16.958], [-14.195, 4.093, 16.805], [-6.588, 0.165, 17.074], [-16.738, -0.033, 17.059], [-6.541, 2.85, 17.068], [-16.752, 2.676, 17.067], [-6.066, 4.255, 17.436], [-17.463, 4.063, 17.326], [-13.86, 9.532, 19.214], [-13.872, 6.8, 19.204], [-16.184, 5.366, 19.146], [-16.199, 8.076, 19.149], [-18.519, 6.522, 19.286], [-20.757, 5.063, 19.213], [-18.568, 9.249, 19.326], [-20.753, 7.737, 19.175], [-23.016, 6.394, 19.048], [-25.401, 4.571, 19.207], [-22.976, 9.134, 19.082], [-25.403, 7.308, 19.253], [-27.714, 5.844, 19.192], [-30.039, 4.357, 19.208], [-27.739, 8.512, 19.185], [-30.058, 7.078, 19.18], [-11.586, 5.584, 19.256], [-11.588, 8.318, 19.263], [-12.323, 9.672, 21.456], [-12.332, 6.937, 21.449], [-14.659, 5.401, 21.364], [-14.661, 8.138, 21.362], [-16.931, 6.651, 21.408], [-19.248, 5.124, 21.461], [-16.941, 9.379, 21.411], [-19.254, 7.834, 21.473], [-21.555, 6.34, 21.408], [-23.809, 4.871, 21.368], [-21.562, 9.068, 21.402], [-23.812, 7.594, 21.369], [-26.145, 5.992, 21.416], [-28.464, 4.465, 21.378], [-26.146, 8.729, 21.429], [-28.46, 7.194, 21.41], [-30.759, 5.716, 21.403], [-30.757, 8.442, 21.402], [-10.779, 4.339, 23.594], [-10.779, 7.07, 23.594], [-13.084, 5.553, 23.594], [-13.084, 8.285, 23.594], [-15.389, 6.767, 23.594], [-17.694, 5.249, 23.594], [-15.389, 9.499, 23.594], [-17.694, 7.981, 23.594], [-19.999, 6.463, 23.594], [-22.304, 4.946, 23.594], [-19.999, 9.195, 23.594], [-22.304, 7.678, 23.594], [-24.609, 6.16, 23.594], [-26.914, 4.642, 23.594], [-24.609, 8.892, 23.594], [-26.914, 7.374, 23.594], [-29.219, 5.856, 23.594], [-29.219, 8.588, 23.594], [-13.852, 9.6, 25.808], [-13.852, 6.868, 25.808], [-16.157, 5.35, 25.808], [-16.157, 8.082, 25.808], [-18.462, 6.565, 25.808], [-20.767, 5.047, 25.808], [-18.462, 9.297, 25.808], [-20.767, 7.779, 25.808], [-23.072, 6.261, 25.808], [-25.377, 4.743, 25.808], [-23.072, 8.993, 25.808], [-25.377, 7.475, 25.808], [-27.682, 5.958, 25.808], [-29.987, 4.44, 25.808], [-27.682, 8.69, 25.808], [-29.987, 7.172, 25.808], [-11.547, 5.654, 25.808], [-11.547, 8.386, 25.808]]}, "structure_relaxed_by_DFT": {"cell_angstrom": [[0.0, 5.464, 0.0], [-20.745, 0.0, 0.0], [0.0, 0.0, 31.308]], "elements": ["Be", "Be", "O", "O", "O", "O", "Be", "Be", "O", "O", "O", "O", "Al", "Al", "Al", "Al", "O", "O", "O", "O", "O", "O", "O", "O", "Al", "Al", "Al", "Al", "Al", "Al", "Al", "Al", "O", "O", "O", "O", "O", "O", "O", "O", "Al", "Al", "Al", "Al", "O", "O", "O", "O", "Be", "Be", "O", "O", "O", "O", "Be", "Be", "Be", "Be", "O", "O", "O", "O", "Be", "Be", "O", "O", "O", "O", "Al", "Al", "Al", "Al", "O", "O", "O", "O", "O", "O", "O", "O", "Al", "Al", "Al", "Al", "Al", "Al", "Al", "Al", "O", "O", "O", "O", "O", "O", "O", "O", "Al", "Al", "Al", "Al", "O", "O", "O", "O", "Be", "Be", "O", "O", "O", "O", "Be", "Be", "Be", "Be", "O", "O", "O", "O", "Be", "Be", "O", "O", "O", "O", "Al", "Al", "Al", "Al", "O", "O", "O", "O", "O", "O", "O", "O", "Al", "Al", "Al", "Al", "Al", "Al", "Al", "Al", "O", "O", "O", "O", "O", "O", "O", "O", "Al", "Al", "Al", "Al", "O", "O", "O", "O", "Be", "Be", "O", "O", "O", "O", "Be", "Be", "Ir", "Ir", "Ir", "Ir", "Ir", "Ir", "Ir", "Ir", "Ir", "Ir", "Ir", "Ir", "Ir", "Ir", "Ir", "Ir", "Ir", "Ir", "Ir", "Ir", "Ir", "Ir", "Ir", "Ir", "Ir", "Ir", "Ir", "Ir", "Ir", "Ir", "Ir", "Ir", "Ir", "Ir", "Ir", "Ir", "Ir", "Ir", "Ir", "Ir", "Ir", "Ir", "Ir", "Ir", "Ir", "Ir", "Ir", "Ir", "Ir", "Ir", "Ir", "Ir", "Ir", "Ir", "Ir", "Ir", "Ir", "Ir", "Ir", "Ir", "Ir", "Ir", "Ir", "Ir", "Ir", "Ir", "Ir", "Ir", "Ir", "Ir", "Ir", "Ir"], "positions_angstrom": [[-4.685, 1.367, 5.5], [-15.057, 1.367, 5.5], [-4.823, 5.427, 5.797], [-15.195, 5.427, 5.797], [-4.823, 2.772, 5.797], [-15.195, 2.772, 5.797], [-7.535, 1.367, 6.229], [-17.907, 1.367, 6.229], [-9.052, 1.366, 6.188], [-19.424, 1.366, 6.188], [-9.594, 4.098, 6.244], [-19.966, 4.098, 6.244], [-0.918, 4.098, 6.787], [-11.29, 4.098, 6.787], [-5.936, 4.099, 6.508], [-16.309, 4.099, 6.508], [-2.63, 4.099, 6.742], [-13.003, 4.099, 6.742], [-2.621, 1.367, 6.972], [-12.994, 1.367, 6.972], [-7.116, 0.022, 6.949], [-17.489, 0.022, 6.949], [-7.116, 2.711, 6.95], [-17.488, 2.711, 6.95], [-9.011, 5.452, 7.374], [-19.384, 5.452, 7.374], [-9.011, 2.744, 7.374], [-19.384, 2.744, 7.374], [-3.685, 5.45, 7.411], [-14.057, 5.45, 7.411], [-3.685, 2.748, 7.412], [-14.057, 2.748, 7.412], [-0.466, 5.404, 7.964], [-10.838, 5.404, 7.964], [-0.466, 2.792, 7.964], [-10.838, 2.792, 7.964], [-4.872, 4.099, 7.986], [-15.244, 4.099, 7.986], [-4.85, 1.367, 8.235], [-15.222, 1.367, 8.235], [-1.513, 1.366, 8.574], [-11.885, 1.366, 8.574], [-6.643, 1.367, 8.639], [-17.016, 1.367, 8.639], [-8.539, 1.366, 8.664], [-18.912, 1.366, 8.664], [-8.842, 4.098, 8.751], [-19.215, 4.098, 8.751], [-0.083, 4.098, 8.95], [-10.455, 4.098, 8.95], [-2.877, 0.082, 9.176], [-13.25, 0.082, 9.176], [-2.877, 2.651, 9.176], [-13.249, 2.651, 9.176], [-5.576, 4.098, 9.389], [-15.948, 4.098, 9.389], [-3.826, 1.367, 9.554], [-14.198, 1.367, 9.554], [-6.537, 5.368, 9.787], [-16.91, 5.368, 9.787], [-6.537, 2.829, 9.787], [-16.91, 2.829, 9.787], [-9.226, 1.366, 10.092], [-19.598, 1.366, 10.092], [-0.539, 1.366, 10.186], [-10.911, 1.366, 10.186], [-0.815, 4.098, 10.292], [-11.187, 4.098, 10.292], [-2.761, 4.098, 10.375], [-13.133, 4.098, 10.375], [-7.964, 4.098, 10.407], [-18.336, 4.098, 10.407], [-4.586, 4.098, 10.731], [-14.959, 4.098, 10.731], [-4.471, 1.366, 10.99], [-14.843, 1.366, 10.99], [-8.955, 0.085, 11.11], [-19.328, 0.085, 11.11], [-8.955, 2.647, 11.11], [-19.328, 2.647, 11.11], [-0.453, 0.0, 11.482], [-10.825, 0.0, 11.482], [-0.453, 2.732, 11.482], [-10.825, 2.732, 11.482], [-5.639, 0.0, 11.482], [-16.011, 0.0, 11.482], [-5.639, 2.732, 11.482], [-16.011, 2.732, 11.482], [-2.318, 5.367, 11.89], [-12.696, 5.377, 11.852], [-2.315, 2.805, 11.89], [-12.696, 2.819, 11.853], [-6.799, 4.103, 11.97], [-17.19, 4.094, 11.96], [-6.688, 1.374, 12.234], [-17.081, 1.362, 12.236], [-3.316, 1.356, 12.58], [-13.672, 1.364, 12.531], [-8.524, 1.391, 12.583], [-18.907, 1.35, 12.584], [-0.086, 1.356, 12.724], [-10.468, 1.372, 12.683], [-0.368, 4.087, 12.816], [-10.747, 4.102, 12.786], [-2.051, 4.082, 12.889], [-12.416, 4.098, 12.844], [-4.725, 0.102, 13.185], [-15.105, 0.083, 13.14], [-4.725, 2.651, 13.182], [-15.104, 2.633, 13.141], [-7.483, 4.13, 13.39], [-17.846, 4.079, 13.376], [-5.702, 1.386, 13.582], [-16.03, 1.356, 13.533], [-8.431, 5.416, 13.758], [-18.814, 5.339, 13.8], [-8.432, 2.851, 13.767], [-18.817, 2.812, 13.806], [-0.728, 1.328, 14.155], [-11.155, 1.372, 14.063], [-2.383, 1.32, 14.252], [-12.798, 1.361, 14.167], [-2.684, 4.059, 14.341], [-13.083, 4.093, 14.252], [-4.654, 4.11, 14.38], [-14.988, 4.089, 14.317], [-9.824, 4.113, 14.418], [-20.199, 4.066, 14.433], [-6.47, 4.15, 14.716], [-16.803, 4.074, 14.643], [-6.415, 1.425, 14.967], [-16.73, 1.338, 14.915], [-0.416, 0.024, 15.19], [-10.841, 0.088, 15.064], [-0.433, 2.624, 15.192], [-10.852, 2.668, 15.065], [-2.305, -0.066, 15.583], [-12.679, -0.008, 15.507], [-2.337, 2.652, 15.582], [-12.691, 2.718, 15.503], [-7.675, 0.078, 15.49], [-17.908, 0.017, 15.437], [-7.652, 2.792, 15.517], [-17.911, 2.648, 15.444], [-4.206, 5.363, 15.925], [-14.541, 5.392, 15.844], [-4.198, 2.781, 15.921], [-14.546, 2.776, 15.841], [-8.744, 4.161, 15.945], [-18.785, 4.064, 16.147], [-8.695, 1.437, 16.152], [-18.955, 1.326, 16.144], [-5.299, 1.406, 16.455], [-15.588, 1.345, 16.386], [-20.692, 1.355, 16.54], [-10.419, 1.387, 16.36], [-1.898, 1.254, 16.795], [-12.229, 1.351, 16.686], [-2.257, 3.988, 16.854], [-12.639, 4.08, 16.735], [-3.849, 4.07, 16.934], [-14.239, 4.084, 16.772], [-6.604, 0.173, 17.035], [-16.736, -0.029, 17.035], [-6.556, 2.87, 17.035], [-16.736, 2.688, 17.03], [-6.038, 4.27, 17.364], [-17.482, 4.065, 17.276], [-13.848, 9.549, 19.119], [-13.86, 6.818, 19.11], [-16.167, 5.361, 19.092], [-16.193, 8.069, 19.09], [-18.503, 6.527, 19.181], [-20.75, 5.055, 19.118], [-18.565, 9.244, 19.228], [-20.743, 7.764, 19.082], [-23.011, 6.388, 18.971], [-25.401, 4.57, 19.134], [-22.985, 9.111, 19.024], [-25.396, 7.311, 19.162], [-27.695, 5.86, 19.121], [-30.026, 4.345, 19.1], [-27.718, 8.516, 19.12], [-30.034, 7.069, 19.067], [-11.568, 5.598, 19.143], [-11.562, 8.346, 19.15], [-12.308, 9.692, 21.343], [-12.323, 6.958, 21.333], [-14.644, 5.414, 21.271], [-14.648, 8.155, 21.266], [-16.924, 6.661, 21.304], [-19.235, 5.149, 21.362], [-16.934, 9.39, 21.32], [-19.246, 7.834, 21.372], [-21.546, 6.355, 21.291], [-23.804, 4.876, 21.27], [-21.545, 9.087, 21.29], [-23.81, 7.604, 21.261], [-26.139, 6.003, 21.315], [-28.448, 4.483, 21.283], [-26.147, 8.727, 21.322], [-28.448, 7.21, 21.307], [-30.762, 5.719, 21.291], [-30.759, 8.448, 21.294], [-10.767, 4.352, 23.497], [-10.767, 7.084, 23.497], [-13.072, 5.566, 23.497], [-13.072, 8.298, 23.497], [-15.377, 6.781, 23.497], [-17.682, 5.263, 23.497], [-15.377, 9.513, 23.497], [-17.682, 7.995, 23.497], [-19.987, 6.477, 23.497], [-22.292, 4.959, 23.497], [-19.987, 9.209, 23.497], [-22.292, 7.691, 23.497], [-24.597, 6.174, 23.497], [-26.902, 4.656, 23.497], [-24.597, 8.906, 23.497], [-26.902, 7.388, 23.497], [-29.207, 5.87, 23.497], [-29.207, 8.602, 23.497], [-13.84, 9.614, 25.71], [-13.84, 6.882, 25.71], [-16.145, 5.364, 25.71], [-16.145, 8.096, 25.71], [-18.45, 6.578, 25.71], [-20.755, 5.06, 25.71], [-18.45, 9.31, 25.71], [-20.755, 7.792, 25.71], [-23.06, 6.275, 25.71], [-25.365, 4.757, 25.71], [-23.06, 9.007, 25.71], [-25.365, 7.489, 25.71], [-27.67, 5.971, 25.71], [-29.975, 4.453, 25.71], [-27.67, 8.703, 25.71], [-29.975, 7.185, 25.71], [-11.536, 5.668, 25.71], [-11.536, 8.4, 25.71]]}, "run_times": ["search of a film's placings with PET-MAD (240 atoms): 235 s on 16 vCPUs (AMD EPYC).", "r²SCAN+rVV10 relaxation of a slab, 5 runs (72 to 240 atoms): 141 to 1,016 s each on 16 vCPUs (AMD EPYC, Intel Xeon).", "r²SCAN+rVV10 levels of a slab (240 atoms): 431 s on 16 vCPUs (AMD EPYC)."]}